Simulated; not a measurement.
{"series": "The residual resistivity of CuAl2 (θ phase) with B between the sites", "what_changes": "their number", "about": "These values are gathered from the members' own records, and the series may have further members that aren't given here. A pair of members is compared in the methods that have both. The methods disagree on it if two put it in opposite orders, each by more than any stated margin, and it's otherwise too close to tell if one is within that margin. Signs are counted likewise. A percentage is null where the mean size is within the margin. Agreement between methods doesn't show that they're right.", "quantities": [{"quantity": "the residual resistivity, in µΩ·cm", "methods_and_checks": ["The Kubo–Greenwood formula on plane-wave DFT in VASP, with our own extrapolation from an added scattering rate η to none, in three random supercells of about 200 sites, with their atoms at rest after relaxations by a learned potential and then PBEsol. That potential alone chose the place between the sites. The cells' scatter leaves a value unsure by several per cent or more, in all the methods alike, so close members' order is unsure. We didn't calculate whether a crystal would hold so much disorder. We compared about 680 of our results with about 3 defects for each 100 sites, in PBEsol, with the dilute limit by another method and program, which they needn't match exactly. In hosts with ample carriers, about 530 defects with no spin gave a median of 0.99 times that limit, with four fifths between 0.78 and 1.22 times, and all between 0.3 and 2.5. Another 70 weak scatterers, whose limit is under 5 µΩ·cm, gave 0.8 to 2.3 times, and 34 that were run with spin 0.2 to 1.9. In semimetals and other hosts with few carriers, 46 gave 0.1 to 3.3 times. That leaves out the cases that we call unresolved and ten whose guests lay in another place, and no larger amount was compared. The functionals share these errors, so their spread is no bound on them. This method narrowly passed its lab check on crystals. r²SCAN (or PBEsol, for three with moments) was off by a factor of 1.32 on average, where our limit for passing is 1.35, against the measured residual resistivities of 21 crystals with 2 to 26% of vacancies or solutes. It gave 0.6 to 1.3 times the measured value, but 3.5 times for one nitride whose perfect crystal is unstable. It put in the right order all ten pairs that differ only in amount, and whose measured values differ by over 20%. None had interstitials or exchanged atoms, and none was of NiAl, TiN, Ru, Mo, Rh or Ir."], "members": [{"member": "2.9 for each 100 of all its sites", "r²SCAN": 15.1, "PBEsol": 13.8, "LDA": 13.6}, {"member": "6.2 for each 100 of all its sites", "r²SCAN": 34.5, "PBEsol": 32.3, "LDA": 32.0}, {"member": "11.9 for each 100 of all its sites", "r²SCAN": 77.2, "PBEsol": 72.5, "LDA": 72.2}], "agreement": {"margin": 2.0, "all methods": {"on_each_member's_sign": {"agree": 3, "disagree": 0}, "on_each_pair's_order": {"agree": 3, "disagree": 0}}, "PBEsol against r²SCAN": {"on_each_member's_sign": {"agree": 3, "disagree": 0}, "on_each_pair's_order": {"agree": 3, "disagree": 0}, "mean_difference": -2.73, "mean_absolute_difference_as_percent_of_the_mean_size": 6.5, "mean_absolute_difference_in_changes_between_members_as_percent_of_their_mean_size": 5.5}, "LDA against r²SCAN": {"on_each_member's_sign": {"agree": 3, "disagree": 0}, "on_each_pair's_order": {"agree": 3, "disagree": 0}, "mean_difference": -3.0, "mean_absolute_difference_as_percent_of_the_mean_size": 7.1, "mean_absolute_difference_in_changes_between_members_as_percent_of_their_mean_size": 5.6}}}]}